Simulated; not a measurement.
{"formula": "BaAg2SiSe2S2", "space_group": "C2", "property": "spin–orbit splittings at the band edges", "method": {"name": "r²SCAN with spin–orbit coupling", "program": "dft", "known_error": "In our tests on 11 semiconductors with no atom heavier than tellurium, r²SCAN's split-off energies were typically 5% under the measured ones (in Carrier and Wei, arXiv:cond-mat/0403409), while its gaps are usually too narrow, and its spin splittings have had only one test against measurement (Sakano et al., arXiv:1205.3005)."}, "notes": ["The bands, and so the gap, were made self-consistent with spin–orbit coupling, with no atom moved.", "Coordinates of k are in the reciprocal axes of the conventional cell.", "The remaining notes are on the crystal's structure and ground state.", "r²SCAN+rVV10 puts Cu's and Ag's filled d levels too high, so such a compound's gap is typically 0.6 to 1.1 eV too narrow, and can close."], "values": {"r²SCAN_gap_without_the_coupling_eV": 1.03, "r²SCAN_gap_with_the_coupling_eV": 1.02, "valence_top_at": "zone-boundary point k = (1, 0, 0)", "conduction_bottom_at": "Γ", "valence_spin_splitting_meV": 0, "valence_spin_splitting_coefficient_α_eV_Å": "under 0.05", "conduction_spin_splitting_meV": 0, "conduction_spin_splitting_coefficient_α_eV_Å": 0.08}, "structure": {"cell": {"a": 10.512, "b": 7.022, "c": 6.848, "beta": 129.98}, "sites": [["Ag", "4c", 0.1968, 0, 0.2116], ["Ba", "2a", 0, 0.4939, 0], ["Si", "2b", 0, 0.017, 0.5], ["Se", "4c", 0.1518, 0.817, 0.8416], ["S", "4c", 0.1547, 0.1906, 0.4742]], "relaxed_in": "r²SCAN+rVV10", "starting_structure": "a calculated one from the Open Quantum Materials Database"}, "ground_state": {"method": "r²SCAN+rVV10", "program": "dft", "energy_above_hull_meV_per_atom": 12, "magnetic_order": "none"}, "notes_on_the_results": {"notes": ["Without the coupling, neither edge is a threefold level that lies clear of the other bands, so no split-off energy is given.", "Spins at the valence edge: the band's two branches lie within 1 meV of each other. Near the zone-boundary point k = (1, 0, 0) they have no splitting that is linear in k, or one with a coefficient under 0.05 eV Å. The fit gives about 0.034, which is too small to be resolved here.", "Spins at the conduction edge: the band's two branches lie within 1 meV of each other. Near Γ they part by 2αk, with a linear coefficient α of 0.08 eV Å roughly along [1 0 3] and under 0.05 across it. The spins mix Rashba's pattern with Dresselhaus's. Their component along any one axis makes up at most 85% of their squared length, with each direction of k weighted by its splitting squared. Rashba's pattern makes up 59% of the spins' squared length, with the same weights."]}, "run_times": {"this_property": ["r²SCAN single point, 2 runs (8 atoms): 9 s (60 k-points) and 18 s (192 k-points) on 4 vCPUs (AMD EPYC).", "r²SCAN single point with band energies, 2 runs (8 atoms, 60 k-points): 14 s (bands at 22 k-points) and 29 s (bands at 116 k-points) on 4 vCPUs (AMD EPYC).", "r²SCAN+SOC single point with band energies (8 atoms, 60 k-points, with a search for the band edges over many further k-points): 34 s on 16 vCPUs (AMD EPYC).", "Together these used 14 vCPU-minutes."]}}